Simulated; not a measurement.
{"formula": "Mg14ZrCu", "space_group": "Amm2", "property": "orbital make-up of the electronic states", "method": {"name": "r²SCAN, with Löwdin's projections of the states", "program": "our DFT code", "known_error": "In our tests on 61 crystals, our DFT code and VASP agreed within 0.05 eV on a centre and 1 point on a share nine times in ten, but another choice of orbitals often changes a share by 10 to 60% of itself, and typically moves a centre by 0.1 eV, or by 0.3 for an early metal's d and 0.7 for a metal's p."}, "notes": ["Our DFT code projects the states on free atoms' orbitals, made orthogonal by Löwdin's method, and our own script averages over energy, so counts and shares are approximate.", "A shell's centre is the mean energy of the middle 80% of its filled states, over all its element's atoms, and its marks are the means around their 10% and 90% points. Its count includes its share of the bonds, so a formally empty shell has one too.", "Energies are from the Fermi level, and states are counted down to −12 eV, or −17 for Zr 4d. A shell may have gaps between its marks, so its centre is a mean and needn't be a level. Weight in a distant band can pull a mark far out, and the centre too.", "Densities of states are of both spins, and are converged to about 5%, except beside narrow peaks and in dips. Those at the Fermi level are averaged over about 0.1 eV, so beside a steep edge they take in its tail."], "caution": "Some of these results are doubtful; see the notes after them.", "values": {"filled_shells": {"Zr 4d": {"electrons_per_atom": 3.9, "centre_eV": -1.14, "lower_mark_eV": -3.2, "upper_mark_eV": -0.2}, "Cu 3d": {"electrons_per_atom": 9.8, "centre_eV": -2.83, "lower_mark_eV": -3.2, "upper_mark_eV": -2.3}}, "states_at_the_fermi_level_per_eV_per_atom": 0.4, "mean_states_per_eV_per_atom_in_ranges_from_the_fermi_level": {"−1.5 to 0 eV": 0.47, "−0.3 to 0 eV": 0.42, "0 to 0.3 eV": 0.4, "0 to 1.5 eV": 0.45}, "shares_at_the_fermi_level_percent": {"Zr 4d": 29, "Cu 3d": 2, "the rest": 69}, "states_at_the_fermi_level_per_eV_per_atom_of_its_element": {"Zr 4d": 1.87, "Cu 3d": 0.11}}, "structure": {"cell": {"a": 10.016, "b": 6.168, "c": 11.156}, "sites": [["Mg", "2a", 0, 0, 0], ["Mg", "2a", 0, 0, 0.4978], ["Mg", "4c", 0.2468, 0, 0.662], ["Mg", "4c", 0.2797, 0, 0.1486], ["Mg", "4d", 0, 0.2448, 0.2487], ["Mg", "4e", 0.5, 0.2385, 0.7642], ["Mg", "8f", 0.2574, 0.249, 0.4136], ["Zr", "2b", 0.5, 0, 0.5124], ["Cu", "2b", 0.5, 0, 0.984]], "relaxed_in": "r²SCAN", "starting_structure": "a calculated one from the Alexandria database"}, "ground_state": {"method": "r²SCAN", "program": "our DFT code", "energy_above_hull_meV_per_atom": 63, "magnetic_order": "none"}, "notes_on_the_results": {"notes": ["Within 1.5 eV of the Fermi level the density of states, per eV and atom and averaged over about 0.1 eV, is highest (0.58) at −0.80 eV. Within 1.5 eV of the Fermi level it is lowest (0.37) at +1.30 eV.", "The rest of the states lies in shells that aren't named, such as most elements' outer s, or in no orbital, as between the atoms. At the Fermi level it is so large that the named shells are a poor description. Most metals' empty p shells aren't projected on, so their neighbours' counts and shares take in part of that weight."]}, "run_times": {"this_property": ["Our DFT code, r²SCAN single point with density of states (16 atoms, 196 k-points, 1,008-point k-mesh for the density of states): 75 s on 16 vCPUs (Intel Xeon)."]}}